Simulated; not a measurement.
{"formula": "CsNaLiSb", "space_group": "P2_1/m", "property": "relaxed structure and formation energy", "method": {"name": "r²SCAN+rVV10", "program": "dft"}, "notes": ["A learned potential took the relaxation's first steps, and DFT finished it. No distortion of lower symmetry was looked for, except any that an order of spins or orbitals brings, so the crystal may be unstable against one.", "The values with spin–orbit coupling rest on a further run, with no atom moved. All the others leave it out.", "The hull is built from a list of measured and predicted phases of these elements, in the same method. Most of those were relaxed by a learned potential and then loosely by DFT, which in a few left the potential's cell as it was.", "The formation energy is relative to bcc Cs, bcc Na, bcc Li and rhombohedral Sb.", "Our list of phases has no other structure of this formula, so none was compared.", "Without spin–orbit coupling, a narrow gap in r²SCAN+rVV10 of a compound of Sb, Te, Hg or Tl can be too wide as well as too narrow."], "structure": {"cell": {"a": 6.985, "b": 5.047, "c": 7.78, "beta": 93.23}, "sites": [["Cs", "2e", 0.1058, 0.25, 0.2255], ["Na", "2e", 0.6311, 0.25, 0.464], ["Li", "2e", 0.5772, 0.25, 0.0672], ["Sb", "2e", 0.3422, 0.25, 0.7636]], "relaxed_in": "r²SCAN+rVV10", "before_relaxation": {"source": "a calculated one from the Open Quantum Materials Database", "space_group": "P2_1/m", "cell": {"a": 7.301, "b": 5.074, "c": 7.57, "beta": 91.93}, "sites": [["Cs", "2e", 0.0955, 0.25, 0.2353], ["Na", "2e", 0.6161, 0.25, 0.4618], ["Li", "2e", 0.5768, 0.25, 0.0605], ["Sb", "2e", 0.3308, 0.25, 0.7687]]}}, "values": {"formation_energy_eV_per_atom": -0.62, "energy_above_hull_meV_per_atom": 16, "cohesive_energy_eV_per_atom": 2.2, "band_gap_eV": 1.05, "gap_is_direct": true, "least_direct_gap_eV": 1.05, "density_g_per_cm3": 3.45, "volume_Å3_per_atom": 34.23, "magnetic_order": "none", "formation_energy_with_spin_orbit_eV_per_atom": -0.62, "band_gap_with_spin_orbit_eV": 0.98, "least_direct_gap_with_spin_orbit_eV": 0.98, "dimensions_of_bonding": 3, "is_polar": false, "nearest_neighbours_Å": {"Li–Sb": 2.8, "Na–Li": 3.09, "Cs–Li": 3.58}, "neighbours": {"Cs": "4 Li (1 at 3.58, 1 at 3.83 and 2 at 4.13 Å), 4 Na (2 at 3.88, 1 at 3.89 and 1 at 4.02 Å), 4 Sb (2 at 4.02, 1 at 4.04 and 1 at 4.41 Å) and 2 Cs at 4.50 Å [2 more Sb at 4.60 Å]", "Na": "1 Li at 3.09 Å, 3 Sb (2 at 3.09 and 1 at 3.17 Å), 2 Na at 3.19 Å and 4 Cs (2 at 3.88, 1 at 3.89 and 1 at 4.02 Å)", "Li": "3 Sb (1 at 2.80 and 2 at 2.89 Å), 2 Li at 2.91 Å, 1 Na at 3.09 Å and 4 Cs (1 at 3.58, 1 at 3.83 and 2 at 4.13 Å)", "Sb": "3 Li (1 at 2.80 and 2 at 2.89 Å), 3 Na (2 at 3.09 and 1 at 3.17 Å) and 4 Cs (2 at 4.02, 1 at 4.04 and 1 at 4.41 Å) [2 more Cs at 4.60 Å]"}, "lowest_mixture_of_other_formulas": [{"formula": "CsLi2Sb", "space_group": "Pmmn", "share_of_atoms": 0.5, "formation_energy_eV_per_atom": -0.703, "structure_is_from": "OQMD"}, {"formula": "Na3Sb", "space_group": "P6_3/mmc", "share_of_atoms": 0.25, "formation_energy_eV_per_atom": -0.56, "structure_is_from": "the Materials Project"}, {"formula": "Cs2NaSb", "space_group": "P6_3/mmc", "share_of_atoms": 0.25, "formation_energy_eV_per_atom": -0.574, "structure_is_from": "OQMD"}], "energy_above_that_mixture_meV_per_atom": 16}, "notes_on_the_results": {"notes": ["No moments survive from a start with parallel spins.", "The band gap is direct, at Γ."], "on_the_method": {"known_error": "On compounds with a large volume per atom in our tests, it missed measured formation enthalpies by 0.06 eV per atom and volumes by 1.7% on average. Its competing phases and elements may have used any of our builds. Put on one zero, their energies agreed within 0.13 meV per atom in nine of ten, but about one magnetic run in fifty ended in another state."}}, "run_times": {"relaxation_and_ground_state": ["The learned potential PET-MAD, first guess at the structure, which DFT may not use (8 atoms): 13 s on 4 vCPUs (AMD EPYC).", "r²SCAN+rVV10 single point, 3 runs (8 atoms): from 10 s (24 k-points) to 19 s (144 k-points) on 4 vCPUs (Intel Xeon), summing to 45 s.", "r²SCAN+rVV10 relaxation (8 atoms, 72 k-points, 7 steps): 11 s on 16 vCPUs (Intel Xeon).", "r²SCAN+rVV10 single point with band energies (8 atoms, 36 k-points, bands at 96 k-points): 11 s on 16 vCPUs (Intel Xeon).", "r²SCAN+rVV10 single point with band energies (8 atoms, 36 k-points, bands at 5 k-points): 10 s on 4 vCPUs (Intel Xeon).", "r²SCAN+rVV10+SOC single point with band energies (8 atoms, 24 k-points, bands at 12 k-points): 6 s on 16 vCPUs (Intel Xeon).", "Together these used 12 vCPU-minutes."]}}